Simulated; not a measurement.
{"formula": "Ni3Cu", "space_group": "Pmm2", "property": "magnetic ground state among collinear orders", "method": {"name": "r²SCAN", "program": "dft", "known_error": "On metals of V to Ni other than oxides and halides in our tests, it told rightly whether a magnet has a net moment or is an antiferromagnet in 82 of 96, made strong magnets' net moments 14% too large on average, and gave moments to 13 of 22 that have no magnetic order. Its competing phases and elements may have used any of our builds. Put on one zero, their energies agreed within 0.13 meV per atom in nine of ten, but about one magnetic run in fifty ended in another state."}, "notes": ["The moments are spins alone, and a site's is that within a sphere whose radius is about 0.4 of its atom's shortest bond.", "A label such as Ni1 counts that element's sites, in the structure's order.", "Moments that are too large can reverse the polarisation's sign, as they do in iron.", "In our tests r²SCAN made most magnetic metals' net moments too large, a few by over half. A weak moment can be several times too large, and even a large one may not be real."], "caution": "Some of these results are doubtful; see the notes after them.", "structure": {"cell": {"a": 2.463, "b": 4.054, "c": 4.301}, "sites": [["Ni", "1a", 0, 0, 0], ["Ni", "1b", 0, 0.5, 0.3255], ["Ni", "1c", 0.5, 0, 0.4945], ["Cu", "1d", 0.5, 0.5, 0.8259]], "relaxed_in": "r²SCAN", "starting_structure": "a calculated one from the Alexandria database"}, "values": {"magnetic_order": "ferromagnetic", "kind_of_order_is_decided_in_this_method": true, "net_moment_μB_per_formula_unit": 1.88, "magnetisation_T": 0.51, "site_moments_μB": {"Ni1": 0.65, "Ni2": 0.68, "Ni3": 0.74}, "spin_polarisation_at_fermi_level_percent": -65, "list_of_orders": [{"order": "parallel spins", "energy_meV_per_magnetic_atom": 0}, {"order": "spins opposed in none of the Ni1–Ni3 pairs at 2.46 Å, none of the Ni2–Ni2 pairs at 2.46 Å, none of the Ni1–Ni2 pairs at 2.46 Å and all of the Ni1–Ni3 pairs at 2.50 Å", "energy_meV_per_magnetic_atom": 21}, {"order": "spins opposed in none of the Ni1–Ni3 pairs at 2.46 Å, none of the Ni2–Ni2 pairs at 2.46 Å, half of the Ni1–Ni2 pairs at 2.46 Å and none of the Ni1–Ni3 pairs at 2.50 Å", "energy_meV_per_magnetic_atom": 34}, {"order": "spins opposed in all of the Ni1–Ni3 pairs at 2.46 Å and none at 2.50 Å (0.6 μB on only 2/3 of the Ni)", "energy_meV_per_magnetic_atom": 56}]}, "ground_state": {"method": "r²SCAN", "program": "dft", "energy_above_hull_meV_per_atom": 65}, "notes_on_the_results": {"notes": ["By their coarse meshes of k-points, the list's energies can be several meV off.", "The polarisation is averaged over about 0.1 eV, and is negative since it favours the minority spin.", "Another structure of this formula, one from Alexandria in space group R-3m, lies 39 meV per atom below the crystal.", "This is the lowest state found from 19 collinear starts. The list's distances and energies, per Ni, are from rougher runs with fewer k-points, on the structure relaxed from parallel spins. With the two compared states relaxed and with the full k-points, the best other state lies 23 meV per Ni higher. The list leaves out further states, from +56 up."]}}